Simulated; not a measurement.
{"title": "Hydrogen abstraction by a radical, on α-cristobalite SiO₂(101) with 4.9 single silanols per nm²: first AlMe₃ monomer binds at O–H and loses Me as CH₄; and in this step the radical OH takes a hydrogen from the grafted group's Me", "sort": "hydrogen abstraction by a radical", "process": "Steps of this sort occur in a plasma's half-cycle of atomic layer deposition. These molecules and this surface are one of many combinations that were calculated for comparison, and need not be a working process.", "equation": "O–AlMe₂* + OH → O–AlMe(CH₂)* + H₂O", "notation": "A star marks what is bound to the surface. The atoms before a grafted atom count the surface's hydrogens that its ligands have taken, and it may be bonded to more. Me is methyl.", "surface": "α-cristobalite SiO₂(101) with 4.9 single silanols per nm², carrying the product of O–H* + AlMe₃ → O–AlMe₂* + CH₄. Its Al atom is bonded to one O and one OH of the face's own", "molecules": ["AlMe₃, trimethylaluminium (TMA)", "OH, hydroxyl radical"], "series": [{"series": "on α-cristobalite SiO₂(101) with 4.9 single silanols per nm²: first MMe₃ binds at O–H and loses Me as CH₄; and in this step the radical OH takes a hydrogen from the grafted group's Me", "what_changes": "the central atom M", "here": "Al"}, {"series": "on α-cristobalite SiO₂(101) with 4.9 single silanols per nm²: first AlL₃ binds at O–H and loses L as HL; and in this step the radical OH takes a hydrogen from the grafted group's L", "what_changes": "the ligand L", "here": "Me"}, {"series": "on α-cristobalite SiO₂(101) with 4.9 single silanols per nm²: first a precursor of Al binds at O–H and loses Me as CH₄; and in this step the radical OH takes a hydrogen from the grafted group's Me", "what_changes": "the rest of the precursor", "here": "AlMe₃ monomer"}, {"series": "on α-cristobalite SiO₂(101) with 4.9 single silanols per nm²: first AlMe₃ monomer binds at O–H and loses Me as CH₄; and in this step the radical R takes a hydrogen from the grafted group's Me", "what_changes": "the radical R", "here": "OH"}], "method": {"slab": "The slab was cut from the bulk crystal, with two sheets of tetrahedra. Its lowest layers are held at the bulk's places, and their cut bonds are capped with H. Its top was annealed with the learned potential PET-MAD-S 1.6, and r²SCAN+rVV10 then chose among several forms. The cell has r²SCAN+rVV10's own lattice constants. For this record DFT relaxed all but the 40 held atoms of the slab's 120 (AlSi₃₂C₂H₂₁O₆₄), in a periodic cell of 12.86 by 12.86 Å at 99° (1.63 nm²) that is 25 Å high. Any DFT that went into making the slab beforehand, as for its lattice constants, was done in our DFT code, another plane-wave PAW code.", "dft": "Plane-wave PAW DFT in VASP 6.6.1, with a cutoff of 500 eV, the Γ point alone, Gaussian smearing of 0.01 eV and a dipole correction. Each gas is one molecule in a box, at the same cutoff. The PAW datasets are VASP's Al, C_GW_new, H_GW, O_GW_new and Si, whose projectors are applied in real space on slabs. Structures were converged on r²SCAN+rVV10's own forces, to 0.03 eV/Å unless a doubt says otherwise, by our optimiser, in which a learned potential only chooses the next point. Each energy is then a single point from a fresh start, with its total moment held at a whole number. Where a closed shell on a slab had orbitals that polarise easily, or a narrow gap, a start with opposed moments was tried too, and a triplet if that won, if the gap was narrow or, in r²SCAN+rVV10, if one atom had filled and empty levels close together. A molecule with a small gap was tried at other total moments. Other methods began from r²SCAN+rVV10's moments, and on a slab kept an open shell's total. The lowest state is given, and that search can miss a lower one. The values in HSE06-D3(BJ), rev-vdW-DF2 and RPBE are such single points on r²SCAN+rVV10's structures, and not those methods' own minima or saddles. RPBE has no dispersion term, so can put a state that dispersion binds, as it does a large adsorbed molecule, far too high. Short launches in RPBE start each run, seed its spins, and print the charges of r²SCAN+rVV10's orbitals, which they then hold still. Their energies and forces, of which VASP can warn, aren't used.", "search": "The radical was set down by rule at the 2 most open sites, and the path was sought in DFT from there, with no wider search. Another path, or another reaction altogether, may exist.", "zero_point_terms": "They are harmonic, from the vibrations of 7 atoms at and around the reacting bonds, with all the others held. Each is for r²SCAN+rVV10's own states, and needn't suit a method whose value is between others. DFT's are from central differences of 0.03 Å, which soften the turning of an X–H, so that a free H₂'s or HF's reads up to about 200i cm⁻¹. "}, "known_errors": ["This sort of step hasn't been checked against measurements. Where 17 of our saddles' energies from the gas were set against experiments, mostly for small molecules on silicon and metals, r²SCAN+rVV10 was off by 0.38 eV on average (70% of their mean size), and too low in 16. On the same structures the error was 0.30 eV (55%) in rev-vdW-DF2, 0.28 eV (51%) in RPBE. These checks, and any counts of repeated searches, are from calculations in our DFT code, another code. On our DFT code's structures for 81 cases, VASP's barriers and energies differed from that code's by a mean 0.016 eV in r²SCAN+rVV10 (1.4% of their mean size), by 0.009 eV or less in HSE06-D3(BJ) and RPBE (under 1%), and by 0.031 eV in rev-vdW-DF2 (3%). In the 38 quickest of 64 cases that were repeated whole, r²SCAN+rVV10's values differed by a median 0.013 eV (1%). But three of those searches ended with another path or site, and had values up to fourfold, or 1.5 eV, apart.", "In our DFT code, a finer k-mesh moved barriers and reaction energies by under 0.01 eV on average (under 1%), and by 0.17 eV at most.", "Energies are electronic ones, extrapolated to no smearing, with no zero-point, thermal or entropy terms and no spin–orbit coupling. They hold for this slab and coverage, and the slab's size wasn't varied for this case."], "reacting_bonds": {"site_and_mechanism": "from a CH₃ bonded to one Al", "bonds_to_form": ["O121–H115"], "bonds_to_break": ["C113–H115"]}, "outcome": "No barrier was found along this path. DFT followed it downhill to the reacted state. It starts 0.10 eV below the reactants apart, with the gas's nearest atom 2.2 Å from one of the surface's. The path's largest rise is from the path's end to the products apart.", "values": [{"quantity": "barrier from the path's start to its end", "definition": "No saddle was found, in r²SCAN+rVV10. The other methods didn't test that.", "eV": {"r²SCAN+rVV10": 0.0}}, {"quantity": "largest rise", "definition": "Each method's own largest rise from one state to a later one, between the reactants and the products, among the states that it calculated. In r²SCAN+rVV10 it's from the path's end to the products apart.", "eV": {"r²SCAN+rVV10": 0.21, "HSE06-D3(BJ)": 0.17, "rev-vdW-DF2": 0.17, "RPBE": 0.01}, "agreement": "The slab's 3 methods with dispersion span 0.04 eV, or 19% of r²SCAN+rVV10's value.", "zero_point_term_to_add_eV": {"r²SCAN+rVV10": -0.08}}, {"quantity": "reaction energy", "definition": "The energy of the products apart less that of the reactants apart. It's negative where the step releases energy. The surface after was relaxed from this path's end, and may not be in its lowest form.", "eV": {"r²SCAN+rVV10": -0.89, "HSE06-D3(BJ)": -0.84, "rev-vdW-DF2": -0.97, "RPBE": -0.91}, "agreement": "The slab's 3 methods with dispersion agree on the sign, and span 0.13 eV, or 15% of r²SCAN+rVV10's value. RPBE, without dispersion, has the same sign as r²SCAN+rVV10.", "zero_point_term_to_add_eV": {"r²SCAN+rVV10": -0.01}}, {"quantity": "reaction energy before anything leaves", "definition": "The energy of the path's end less that of the reactants apart.", "eV": {"r²SCAN+rVV10": -1.09, "HSE06-D3(BJ)": -1.01, "rev-vdW-DF2": -1.14, "RPBE": -0.92}, "agreement": "The slab's 3 methods with dispersion agree on the sign, and span 0.13 eV, or 12% of r²SCAN+rVV10's value. RPBE, without dispersion, has the same sign as r²SCAN+rVV10.", "zero_point_term_to_add_eV": {"r²SCAN+rVV10": 0.08}}, {"quantity": "desorption energy of what leaves", "definition": "The energy of the products apart less that of the path's end. It includes the surface's relaxation afterwards, and no barrier to it was searched for.", "eV": {"r²SCAN+rVV10": 0.21, "HSE06-D3(BJ)": 0.17, "rev-vdW-DF2": 0.17, "RPBE": 0.01}, "agreement": "The slab's 3 methods with dispersion agree on the sign, and span 0.04 eV, or 19% of r²SCAN+rVV10's value.", "zero_point_term_to_add_eV": {"r²SCAN+rVV10": -0.08}}], "notes": ["A separate search over sites and conformers found no product of this equation alone that lies more than 0.05 eV below this path's.", "HSE06-D3(BJ)'s exact exchange is on VASP's coarser grid (PRECFOCK = Fast). "], "states": {"about": "All of these are r²SCAN+rVV10's, unless a key names another method. An atom's number is its place in the cell, and a bonded neighbour is any atom within about 1.3 times the sum of the covalent radii, which at a saddle can be a mere contact. Energies count from the surface before the step, with any arriving gas far away. Stiff vibrations are the harmonic ones above 1300 cm⁻¹, of the atoms around the reacting bonds alone. An atom's moment is that within its Voronoi cell. A slab's gap and edges are those of the whole thin slab at its k-points, surface states and underside included, so they aren't the material's own. Where a molecule has no bound empty level, its LUMO is a state of its box. The dipole is the whole cell's, and is positive where its positive end is on top. Bader's charges are from VASP's smooth valence density, in basins that critic2 found, and in tests lay up to 0.23 e from those of our DFT code (about 6% of Si's, and 10% of H's). ", "in_order": [{"state": "the surface before the step", "is": "a minimum", "lengths_Å": {"C113–H115": 1.1}, "stiff_vibrations_per_cm": [1456, 1465, 2983, 3054, 3065], "bonded_neighbours_Å": {"C113": "H114 1.10, H115 1.10, H116 1.10, Al112 1.96", "H115": "C113 1.10"}, "bader_charges_e": {"C113": -0.65, "H115": 0.01}, "gap_eV": {"r²SCAN+rVV10": 5.11, "HSE06-D3(BJ)": 5.93}, "band_edges_from_the_vacuum_eV": {"r²SCAN+rVV10": {"highest_filled": -6.67, "lowest_empty": -1.56}, "HSE06-D3(BJ)": {"highest_filled": -7.3, "lowest_empty": -1.37}}, "dipole_e_Å": -0.08}, {"state": "the arriving gas", "is": "a molecule of HO", "stiff_vibrations_per_cm": [3693], "bonded_neighbours_Å": {"O121": "H122 0.97"}, "bader_charges_e": {"O121": -0.61}, "moments_muB": {"molecule": 1.0, "O121": 0.95}, "homo_lumo_gap_eV": {"r²SCAN+rVV10": 2.33, "HSE06-D3(BJ)": 4.09}}, {"state": "the path's start", "is": "no minimum, but the point from which DFT's free relaxation began, as a rule placed it", "energy_eV": -0.1, "lengths_Å": {"O121–H115": 2.18, "C113–H115": 1.11}}, {"state": "the path's end", "is": "a minimum", "energy_eV": -1.09, "lengths_Å": {"O121–H115": 0.97, "C113–H115": 2.23}, "stiff_vibrations_per_cm": [1372, 1623, 3048, 3130, 3622, 3824], "bonded_neighbours_Å": {"C113": "H116 1.09, H114 1.09, Al112 1.95", "H115": "O121 0.97", "O121": "H122 0.96, H115 0.97"}, "bader_charges_e": {"C113": -0.79, "H115": 0.64, "O121": -1.27}, "moments_muB": {"cell": 1.0, "C113": 0.74}, "gap_eV": {"r²SCAN+rVV10": 3.14, "HSE06-D3(BJ)": 3.89}, "dipole_e_Å": 0.2}, {"state": "the surface after the step", "is": "a minimum", "stiff_vibrations_per_cm": [1381, 3058, 3131], "bonded_neighbours_Å": {"C113": "H114 1.09, H116 1.09, Al112 1.95"}, "bader_charges_e": {"C113": -0.8}, "moments_muB": {"cell": 1.0, "C113": 0.69}, "gap_eV": {"r²SCAN+rVV10": 3.01, "HSE06-D3(BJ)": 3.77}, "band_edges_from_the_vacuum_eV": {"r²SCAN+rVV10": {"highest_filled": -6.2, "lowest_empty": -3.19}, "HSE06-D3(BJ)": {"highest_filled": -6.69, "lowest_empty": -2.93}}, "dipole_e_Å": -0.05}, {"state": "the leaving gas", "is": "a molecule of H₂O", "lengths_Å": {"O121–H115": 0.96}, "stiff_vibrations_per_cm": [1630, 3778, 3882], "bonded_neighbours_Å": {"H115": "O121 0.96", "O121": "H122 0.96, H115 0.96"}, "bader_charges_e": {"H115": 0.63, "O121": -1.24}, "homo_lumo_gap_eV": {"r²SCAN+rVV10": 7.2, "HSE06-D3(BJ)": 7.96}}]}, "structures": {"about": "Positions in Å of the reacting groups and the atoms that hold them, with the vacuum along +z. The slab is periodic in its plane, so two bonded atoms may be printed a cell apart. The minima and saddles are r²SCAN+rVV10's.", "the path's start": "Al112 2.86 11.33 15.06; C113 2.76 12.99 16.11; H114 3.35 12.90 17.03; H115 1.72 13.15 16.43; H116 3.12 13.90 15.62; O121 -0.10 13.80 17.45; H122 0.16 14.08 18.35", "the path's end": "Al112 2.92 11.28 15.05; C113 3.11 12.92 16.08; H114 3.17 12.94 17.18; H115 1.75 14.50 16.85; H116 3.39 13.88 15.64; O121 1.26 15.33 16.72; H122 1.85 16.02 17.03"}, "run_times": ["search for the lowest product with the learned potential PET-MAD and D3(BJ), 2 runs (122 to 125 atoms): 653 to 918 s each on 16 vCPUs (AMD EPYC).", "first guesses at the step's saddles with the learned potential PET-MAD and D3(BJ) (125 atoms): 530 s on 16 vCPUs (AMD EPYC).", "relaxations with a learned potential, and not DFT (120 atoms): 61 s on one shared H100.", "checks of the proposed structures with the learned potential PET-MAD and D3(BJ) (125 atoms): 47 s on 8 vCPUs (AMD EPYC).", "r²SCAN+rVV10 relaxation in VASP, with the learned potential PET-MAD choosing the steps (112 atoms): 765 s on 16 vCPUs (AMD EPYC).", "r²SCAN+rVV10 single point in VASP, after a rough start in RPBE, 13 runs (112 to 122 atoms): 269 to 1,022 s each on 32 vCPUs (AMD EPYC, Intel Xeon).", "r²SCAN+rVV10 relaxation of a molecule in VASP, with the learned potential PET-MAD choosing the steps, 3 runs (2 to 13 atoms): 78 to 1,090 s each on 8 vCPUs (AMD EPYC, Intel Xeon).", "r²SCAN+rVV10 single point of a molecule in VASP, after a rough start in RPBE, 3 runs (2 to 13 atoms): 115 to 185 s each on 8 vCPUs (AMD EPYC, Intel Xeon).", "r²SCAN+rVV10 relaxation in VASP, with the learned potential PET-MAD choosing the steps, 10 runs (119 to 120 atoms): 248 to 2,022 s each on 32 vCPUs (AMD EPYC, Intel Xeon).", "r²SCAN+rVV10 search for saddles and their ends in VASP, with the learned potential PET-MAD choosing the steps (122 atoms): 29,289 s on 32 vCPUs (AMD EPYC).", "rev-vdW-DF2 single point of a molecule in VASP, after a rough start in RPBE, 2 runs (2 to 3 atoms): 40 to 171 s each on 8 vCPUs (AMD EPYC, Intel Xeon).", "RPBE single point of a molecule in VASP, after a rough start in RPBE, 2 runs (2 to 3 atoms): 19 to 95 s each on 8 vCPUs (AMD EPYC, Intel Xeon).", "HSE06-D3(BJ) single point of a molecule in VASP, after a rough start in RPBE, 2 runs (2 to 3 atoms): 27 to 84 s each on 8 vCPUs (AMD EPYC, Intel Xeon).", "rev-vdW-DF2 single point in VASP, after a rough start in RPBE, 3 runs (119 to 122 atoms): 310 to 510 s each on 16 vCPUs (AMD EPYC).", "RPBE single point in VASP, after a rough start in RPBE, 3 runs (119 to 122 atoms): 222 to 376 s each on 16 vCPUs (AMD EPYC, Intel Xeon).", "HSE06-D3(BJ) single point in VASP, after a rough start in RPBE, 3 runs (119 to 122 atoms): 611 to 1,302 s each on 32 vCPUs (AMD EPYC, Intel Xeon).", "r²SCAN+rVV10 force constants by finite differences in VASP, 3 runs (119 to 122 atoms): 3,280 to 7,255 s each on 32 vCPUs (AMD EPYC, Intel Xeon).", "r²SCAN+rVV10 force constants by finite differences in VASP, 2 runs (2 to 3 atoms): 370 to 963 s each on 8 vCPUs (Intel Xeon)."]}